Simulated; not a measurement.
{"formula": "SbPSe3", "space_group": "Pnma", "property": "relaxed structure and formation energy", "method": {"name": "r²SCAN+rVV10", "program": "dft", "known_error": "On crystals of molecules or chains in our tests, it missed measured formation enthalpies by 0.07 eV per atom and volumes by 3% on average. Its competing phases and elements may have used any of our builds. Put on one zero, their energies agreed within 0.13 meV per atom in nine of ten, but about one magnetic run in fifty ended in another state."}, "notes": ["The values with spin–orbit coupling rest on a further run, with no atom moved. All the others leave it out.", "The hull is built from a list of measured and predicted phases of these elements, in the same method. Most of those were relaxed by a learned potential and then loosely by DFT, which in a few left the potential's cell as it was.", "A label such as Se1 counts that element's sites, in the structure's order.", "Our list of phases has no other structure of this formula, so none was compared."], "caution": "Some of these results are doubtful; see the notes after them.", "structure": {"cell": {"a": 9.251, "b": 3.777, "c": 14.223}, "sites": [["Sb", "4c", 0.0451, 0.25, 0.1405], ["P", "4c", 0.1398, 0.25, 0.5438], ["Se", "4c", 0.0147, 0.25, 0.3935], ["Se", "4c", 0.1773, 0.25, 0.9774], ["Se", "4c", 0.2833, 0.25, 0.7119]], "relaxed_in": "r²SCAN+rVV10", "before_relaxation": {"source": "a calculated one from the Alexandria database", "space_group": "Pnma", "cell": {"a": 9.394, "b": 3.804, "c": 15.307}, "sites": [["Sb", "4c", 0.0462, 0.25, 0.13], ["P", "4c", 0.1382, 0.25, 0.5402], ["Se", "4c", 0.0176, 0.25, 0.401], ["Se", "4c", 0.182, 0.25, 0.9783], ["Se", "4c", 0.2885, 0.25, 0.7003]]}}, "values": {"formation_energy_eV_per_atom": -0.107, "energy_above_hull_meV_per_atom": 92, "cohesive_energy_eV_per_atom": 3.0, "band_gap_eV": 0.45, "gap_is_direct": false, "least_direct_gap_eV": 0.68, "density_g_per_cm3": 5.21, "volume_Å3_per_atom": 24.85, "magnetic_order": "none", "formation_energy_with_spin_orbit_eV_per_atom": -0.103, "band_gap_with_spin_orbit_eV": 0.44, "least_direct_gap_with_spin_orbit_eV": 0.66, "dimensions_of_bonding": 1, "is_polar": false, "nearest_neighbours_Å": {"P–Se": 2.43, "Sb–Se": 2.62}, "neighbours": {"Sb": "5 Se (1 at 2.62, 2 at 2.67 and 2 at 3.26 Å) [SbSe₃ trigonal pyramid; 1 more Se at 3.61 Å]", "P": "6 Se at 2.43 to 2.74 Å", "Se1": "3 P (1 at 2.43 and 2 at 2.53 Å)", "Se2": "3 Sb (1 at 2.62 and 2 at 3.26 Å) and 2 P at 2.71 Å", "Se3": "2 Sb at 2.67 Å and 1 P at 2.74 Å"}, "shortest_distances_of_other_pairs_Å": {"Sb–Sb": 3.78}, "lowest_mixture_of_other_formulas": [{"formula": "Sb4(P2Se6)3", "space_group": "P2_1/c", "share_of_atoms": 0.7, "formation_energy_eV_per_atom": -0.18, "structure_is_from": "the Materials Project"}, {"formula": "Sb2Se3", "space_group": "Pnma", "share_of_atoms": 0.25, "formation_energy_eV_per_atom": -0.289, "structure_is_from": "the Materials Project"}, {"formula": "P", "share_of_atoms": 0.05}], "energy_above_that_mixture_meV_per_atom": 92}, "notes_on_the_results": {"notes": ["DFT reaches this structure both by itself and after a learned potential has taken the relaxation's first steps. No distortion of lower symmetry was looked for, except any that an order of spins or orbitals brings, so the crystal may be unstable against one.", "With a gap as narrow as this crystal's, r²SCAN+rVV10 can put the wrong valley lowest, as it does in Ge.", "Through its 5 Se, Sb shares edges with 4 Sb and 3 P, and corners with 2 P. Through its 6 Se, P shares edges with 3 Sb and 4 P, and corners with 2 Sb.", "The strongest bonds, judged by their lengths, form chains, and the shortest contact between those is Sb–Se at 3.26 Å.", "The formation energy is relative to rhombohedral Sb, black P (measured enthalpies usually start from red P or else from white P, which lies higher) and trigonal Se.", "No moments survive from a start with parallel spins.", "The band gap is indirect, from a point near k = (0, 0.16, 0) to a point near k = (0.47, 0, 0). The least direct gap lies at a point near k = (0.46, 0, 0). Here k is in the reciprocal axes of the conventional cell.", "In r²SCAN+rVV10, a gap as narrow as this crystal's is often half the real one, or less."]}, "run_times": {"relaxation_and_ground_state": ["The learned potential PET-MAD, first guess at the structure, which DFT may not use (20 atoms): 11 s on 4 vCPUs (AMD EPYC).", "r²SCAN+rVV10 single point, 3 runs (20 atoms): from 16 s (36 k-points) to 32 s (16 k-points, spin-polarised) on 4 vCPUs (AMD EPYC), summing to 77 s.", "r²SCAN+rVV10 relaxation, 5 runs (20 atoms): from 11 s (20 k-points, 6 steps) to 44 s (32 k-points, 13 steps) on 16 vCPUs (AMD EPYC), summing to 1.8 min.", "r²SCAN+rVV10 single point with band energies, 4 runs (20 atoms, 48 k-points): from 8 s (bands at 8 k-points) to 22 s (bands at 86 k-points) on 16 vCPUs (AMD EPYC), summing to 60 s.", "r²SCAN+rVV10+SOC single point with band energies (20 atoms, 36 k-points, bands at 16 k-points): 33 s on 16 vCPUs (AMD EPYC).", "Together these used 59 vCPU-minutes."]}}